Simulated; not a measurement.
{"formula": "LiIn2TiCl6", "space_group": "P-1", "property": "magnetic ordering temperature, exchange couplings and magnons", "method": {"name": "r²SCAN+U (U = 1.4 eV on Ti) fit to collinear orders' energies, with a classical Monte Carlo", "program": "The DFT code and UppASD 6.0.2", "known_error": "On oxides and fluorides with a U it was mostly too low, and came within a quarter of the measured ordering temperature for 7 of 9 in our first test but only 1 of 11 in a second, where it gave 0.1 to 2 times the measured one, and it was far too high for a ferromagnetic iodide."}, "notes": ["The couplings are from the energies of collinear orders, with the relaxed crystal held. 15 runs were made, in cells of up to 40 atoms. The k-meshes have 12 to 24 points.", "The magnons are from linear spin-wave theory without anisotropy.", "The Curie–Weiss temperature is much rougher than an ordering temperature, and can have the wrong sign where couplings compete.", "A coupling's neighbours are the number of such pairs that an atom of its first site has, on average.", "With the same couplings, quantum spins S would have mean-field and Curie–Weiss temperatures (S + 1)/S times as large as these classical ones.", "With a U the couplings and magnons may still be too strong. Classical spins order too low, which can hide that in the temperature.", "The remaining notes are on the crystal's structure and ground state.", "In our tests on five chlorides and bromides, the gap in r²SCAN with a U was up to 1.5 eV too narrow.", "r²SCAN+U can choose the wrong magnetic order, or give one to a crystal that really has none.", "A U can give moments to a compound with one d electron that really has none, as it does the metal SrVO₃, and VO₂, whose ions really pair.", "With a U, an order of the d orbitals can distort a crystal far more than it really does."], "structure": {"cell": {"a": 6.924, "b": 6.939, "c": 7.055, "alpha": 118.89, "beta": 119.22, "gamma": 90.62}, "sites": [["Li", "1a", 0, 0, 0], ["In", "2i", 0.2528, 0.7641, 0.5168], ["Ti", "1e", 0.5, 0.5, 0], ["Cl", "2i", 0.2274, 0.3055, 0.0176], ["Cl", "2i", 0.245, 0.2474, 0.5177], ["Cl", "2i", 0.2946, 0.7873, 0.9995]], "relaxed_in": "r²SCAN+U (U = 1.4 eV on Ti)", "starting_structure": "a calculated one from the Alexandria database"}, "values": {"neel_temperature_K": 2.2, "mean_field_temperature_K": 3.1, "curie_weiss_temperature_K": -3.2, "model_keeps_the_order": true, "magnon_bandwidth_meV": 1.7, "fastest_magnon_speed_km_per_s": 1.3, "slowest_magnon_speed_km_per_s": 0.48, "mean_spins_with_what_they_induce_μB": {"Ti": 1.0}, "chief_couplings": [{"pair": "Ti–Ti", "distance_Å": 6.94, "neighbours": 2, "spins": "opposed", "J_meV": -0.1}, {"pair": "Ti–Ti", "distance_Å": 7.06, "neighbours": 2, "spins": "opposed", "J_meV": -0.19}, {"pair": "Ti–Ti", "distance_Å": 7.06, "neighbours": 2, "spins": "parallel", "J_meV": -0.01}, {"pair": "Ti–Ti", "distance_Å": 7.06, "neighbours": 2, "spins": "parallel", "J_meV": 0.0}, {"pair": "Ti–Ti", "distance_Å": 7.12, "neighbours": 2, "spins": "opposed", "J_meV": -0.12}]}, "ground_state": {"method": "r²SCAN+U", "program": "dft", "energy_above_hull_meV_per_atom": 2, "magnetic_order": "antiferromagnetic"}, "notes_on_the_results": {"notes": ["They are fitted to E = −Σ J e·e over pairs of unit vectors, so a positive J favours parallel spins. There are 6 couplings, out to 7.1 Å, which take in those of longer bonds. Of the couplings, 1 is too small to tell from none, and taken as none. The fit misses the energies by 0.00 meV per spin, where those energies span 0.82 meV per spin.", "All of one atom's couplings add up to: Ti +0.81 meV. In such a sum each counts as positive where it favours this order. In the model, parallel spins lie 0.82 meV per spin above this order, with the structure held.", "In the model this order is stable against every small turn, so no spiral, canting or other order lies lower.", "The remaining notes are on the crystal's structure and ground state.", "The crystal's relaxation began in space group R-3 with 10 atoms in the primitive cell, and didn't keep that symmetry."]}, "run_times": {"this_property": ["r²SCAN+U single point, 15 runs (spin-polarised): from 10 s (20 atoms, 24 k-points) to 45 s (40 atoms, 12 k-points) on 16 vCPUs (Intel Xeon), summing to 8.3 min.", "UppASD, classical Heisenberg Monte Carlo temperature scan with the model's ground state and spin waves (2 spins and 10 couplings per cell, supercells of some thousands of spins): 18 s on 16 vCPUs (Intel Xeon).", "Together these used 2.3 vCPU-hours."]}}